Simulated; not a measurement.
{"formula": "SrUO4", "space_group": "Pbcm", "property": "band gap", "method": {"name": "HSE06, without phonons or spin–orbit coupling, but for the values that name the coupling", "program": "dft", "known_error": "In our three tests on gaps that end in an empty f level, HSE06 without spin–orbit coupling lay 0 to 1.1 eV above the measured optical gap."}, "notes": ["The change that spin–orbit coupling makes to the gap is from HSE06 made self-consistent with it.", "Coordinates of k are in the reciprocal axes of the conventional cell.", "The remaining notes are on the crystal's structure and ground state.", "A real form can lie above another if it is made at high pressure or temperature. DFT can also misrank two forms, as r²SCAN puts rutile above anatase, and hcp Co above bcc."], "values": {"band_gap_eV": 4.04, "gap_type": "direct", "valence_top_at": "zone-boundary point k = (0.5, 0, 0)", "conduction_bottom_at": "zone-boundary point k = (0.5, 0, 0)", "least_direct_gap_eV": 4.04, "band_gap_with_spin_orbit_eV": 3.47, "least_direct_gap_with_spin_orbit_eV": 3.47}, "structure": {"cell": {"a": 5.515, "b": 7.978, "c": 8.148}, "sites": [["Sr", "4d", 0.4773, 0.1989, 0.25], ["U", "4a", 0, 0, 0], ["O", "4c", 0.1717, 0.25, 0], ["O", "4d", 0.1373, 0.5335, 0.25], ["O", "8e", 0.3009, 0.5808, 0.5798]], "relaxed_in": "r²SCAN", "starting_structure": "a calculated one from the Materials Project"}, "ground_state": {"method": "r²SCAN", "program": "dft", "energy_above_hull_meV_per_atom": 19, "band_gap_eV": 2.34, "band_gap_with_spin_orbit_eV": 1.84, "magnetic_order": "none"}, "notes_on_the_results": {"notes": ["The remaining notes are on the crystal's structure and ground state.", "The crystal lies 19 meV per atom above another structure of this formula, one from the Materials Project in space group R-3m."]}, "run_times": {"this_property": ["HSE06 single point with band energies, 2 runs (24 atoms): 62 s (12 k-points, bands at 1 k-point) and 4.1 min (36 k-points, bands at 6 k-points) on 16 vCPUs (AMD EPYC).", "HSE06+SOC single point with band energies (24 atoms, 12 k-points, bands at 1 k-point): 4.3 min on 32 vCPUs (AMD EPYC).", "Together these used 3.7 vCPU-hours."]}}